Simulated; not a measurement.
{"formula": "YCmS3", "space_group": "Cmcm", "property": "electric field gradients and quadrupole couplings", "method": {"name": "r²SCAN", "program": "dft", "known_error": "In our tests on 74 crystals, none a known magnet or with a U, 83 quadrupole couplings lay typically 10% from the measured ones, but small ones can be far off, and in four salts with nearly degenerate d orbitals Fe's Mössbauer splittings were mostly 1.6 to 3 times too large."}, "notes": ["The gradients are for atoms at rest. Vzz is the tensor's principal value of largest size. A coupling is the size of eQVzz/h, for the isotope's tabulated quadrupole moment Q (Stone, IAEA, INDC(NDS)-0833, 2021). A site's number counts its element's sites in the structure's order.", "Spin–orbit coupling is left out, which can move the gradients at and beside Cm. In our tests it moved some heavy elements' by next to nothing, and Bi's in Bi₂Se₃ by over half.", "The gradients are those of the magnetic state, whose order, uneven filling of the orbitals or slight distortion can give a site a gradient or an asymmetry that the structure's symmetry forbids. Where it makes a site's atoms differ, the largest is given. An NQR line leaves out the hyperfine field of that order, which would split it.", "The remaining notes are on the crystal's structure and ground state.", "Nearly all the compounds of Cm from which the hull is built are copies of like elements' compounds, so a missing competing phase is likelier than usual.", "The gap in r²SCAN is typically 20 to 30% too narrow, by our tests.", "r²SCAN can choose the wrong magnetic order, or give one to a crystal that really has none."], "caution": "Some of these results are doubtful; see the notes after them.", "structure": {"cell": {"a": 3.868, "b": 12.691, "c": 9.564}, "sites": [["Y", "4a", 0, 0, 0], ["Cm", "4c", 0, 0.2512, 0.25], ["S", "4c", 0, 0.9059, 0.25], ["S", "8f", 0, 0.3559, 0.5679]], "relaxed_in": "r²SCAN", "starting_structure": "a guess, made by putting other elements into another crystal's structure, with its cell estimated from like compounds, by learned potentials and a fit to DFT's volumes"}, "values": {"sites": {"Y": {"Vzz_1e21_V_per_m2": -3.03, "asymmetry": 0.3}, "Cm": {"Vzz_1e21_V_per_m2": null}, "S1": {"Vzz_1e21_V_per_m2": 1.79, "asymmetry": 0.86, "Vzz_axis": "along b", "isotope": "33S", "quadrupole_coupling_size_MHz": 3.01, "highest_NQR_line_MHz": 1.68}, "S2": {"Vzz_1e21_V_per_m2": -2.2, "asymmetry": 0.06, "Vzz_axis": "at 70° to its shortest bond (to Y)", "isotope": "33S", "quadrupole_coupling_size_MHz": 3.69, "highest_NQR_line_MHz": 1.85}}}, "ground_state": {"method": "r²SCAN", "program": "dft", "energy_above_hull_meV_per_atom": 13, "magnetic_order": "antiferromagnetic"}, "notes_on_the_results": {"notes": ["In 10²¹ V/m², Vzz comes out as −25.4 (asymmetry 0.79) at Cm. That isn't given as a value, since the f shell may be partly filled, and this calculation can't be relied on for which of its orbitals are filled.", "By Löwdin's projections, S1's p orbital along the axis of Vzz holds 1.56 electrons, and the two across it 1.60 each on average; S2's p orbital along the axis of Vzz holds 1.64 electrons, and the two across it 1.57 each on average. These counts move charge from anions to cations, so they compare only between sites with like neighbours, and to about 0.03 electron. In our tests an imbalance of under 0.2 electron followed the gradient poorly.", "Where the asymmetry is near 1, Vzz's sign and axis say little."]}, "run_times": {"this_property": ["r²SCAN single point with electric field gradients (20 atoms, 96 k-points, spin-polarised): 18 s on 16 vCPUs (AMD EPYC).", "r²SCAN single point (20 atoms, 96 k-points, spin-polarised): 34 s on 16 vCPUs (Intel Xeon).", "Together these used 14 vCPU-minutes."]}}